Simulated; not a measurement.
{"formula": "CaMgZn", "space_group": "P4/nmm", "property": "orbital make-up of the electronic states", "method": {"name": "r²SCAN, with Löwdin's projections of the states", "program": "our DFT code", "known_error": "In our tests on 61 crystals, our DFT code and VASP agreed within 0.05 eV on a centre and 1 point on a share nine times in ten, but another choice of orbitals often changes a share by 10 to 60% of itself, and typically moves a centre by 0.1 eV, or by 0.3 for an early metal's d and 0.7 for a metal's p."}, "notes": ["Our DFT code projects the states on free atoms' orbitals, made orthogonal by Löwdin's method, and our own script averages over energy, so counts and shares are approximate.", "A shell's centre is the mean energy of the middle 80% of its filled states, over all its element's atoms, and its marks are the means around their 10% and 90% points. Its count includes its share of the bonds, so a formally empty shell has one too.", "In our tests against measurement (in arXiv:1505.05245 and arXiv:2007.11150), r²SCAN put the d states of Zn and Cd 1.6 to 3.2 eV too high.", "Energies are from the Fermi level, and states are counted down to −17 eV. A shell may have gaps between its marks, so its centre is a mean and needn't be a level. Weight in a distant band can pull a mark far out, and the centre too.", "Densities of states are of both spins, and are converged to about 5%, except beside narrow peaks and in dips. Those at the Fermi level are averaged over about 0.1 eV, so beside a steep edge they take in its tail.", "The empty d shell of Ca is projected on for the shares, and not for the counts.", "The d shell of Ca is wide enough to take in part of the neighbours' states, so its weight at the Fermi level can be too high."], "caution": "Some of these results are doubtful; see the notes after them.", "structure": {"origin_choice": 2, "cell": {"a": 4.379, "c": 7.761}, "sites": [["Ca", "2c", 0.25, 0.25, 0.35], ["Mg", "2a", 0.75, 0.25, 0], ["Zn", "2c", 0.25, 0.25, 0.7656]], "relaxed_in": "r²SCAN", "starting_structure": "a calculated one from the Alexandria database"}, "values": {"filled_shells": {"Zn 3d": {"electrons_per_atom": 10.0, "centre_eV": -7.27, "lower_mark_eV": -7.3, "upper_mark_eV": -7.2}}, "states_at_the_fermi_level_per_eV_per_atom": 0.56, "mean_states_per_eV_per_atom_in_ranges_from_the_fermi_level": {"−1.5 to 0 eV": 0.48, "−0.3 to 0 eV": 0.57, "0 to 0.3 eV": 0.59, "0 to 1.5 eV": 0.6}, "shares_at_the_fermi_level_percent": {"Ca 3d": 38, "the rest": 62}, "states_at_the_fermi_level_per_eV_per_atom_of_its_element": {"Ca 3d": 0.64, "Zn 3d": 0.004}}, "ground_state": {"method": "r²SCAN", "program": "our DFT code", "energy_above_hull_meV_per_atom": 27, "magnetic_order": "none"}, "notes_on_the_results": {"notes": ["Within 1.5 eV of the Fermi level the density of states, per eV and atom and averaged over about 0.1 eV, is highest (0.82) at +1.25 eV. Within 1.5 eV of the Fermi level it is lowest (0.24) at the lower end of that range.", "The rest of the states lies in shells that aren't named, such as most elements' outer s, or in no orbital, as between the atoms. At the Fermi level it is so large that the named shells are a poor description. Most metals' empty p shells aren't projected on, so their neighbours' counts and shares take in part of that weight.", "The remaining notes are on the crystal's structure and ground state.", "Another structure of this formula, one from Alexandria in space group Pnma, lies 10 meV per atom below the crystal."]}, "run_times": {"this_property": ["Our DFT code, r²SCAN single point with density of states, 2 runs (6 atoms, 320 k-points, 2,025-point k-mesh for the density of states): 33 to 48 s each on 4 vCPUs (Intel Xeon).", "Of these, the runs added for the analysis of the shells (methods run: r²SCAN) used 2.2 vCPU-minutes.", "Of these, the runs added for the analysis of the Fermi level (methods run: r²SCAN) used 3.2 vCPU-minutes.", "A calculation may also rest on runs that weren't added for it."]}}